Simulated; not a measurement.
{"reaction": "AuCl(PH3) → AuCl + PH3", "what": "Loss of PH3 from chloro(phosphine)gold as a neutral molecule, in the gas", "ligands": {"PH3": "phosphine"}, "about": "Each species is calculated as one uncharged molecule in vacuum, in its lowest form found, whatever its form in a real solid, liquid or vapour. Molecules are chosen to fill series, and some have never been made.", "series": ["Loss of PH3 from MCl(PH3) as a neutral molecule, in the gas", "Loss of L from AuClL as a neutral molecule, in the gas"], "method": {"program": "The DFT code, in Gaussian basis sets, with all electrons and scalar relativity (X2C).", "structures": "Shapes, conformers and spins were searched with the learned potential OrbMol-v2. The lowest few of each spin were then relaxed in PBE0-D3(BJ), which also gave the harmonic vibrations. That used x2c-TZVPPall on C and H, and the energies' basis on other atoms.", "energies": "Single points on those structures, each with a search for lower electronic states, in x2c-TZVPPall (quadruple zeta from K on) with added diffuse functions, and with no counterpoise correction. Open shells are unrestricted, and so is a singlet where that lowers it. Each species has the spin that is lowest in ωB97M-V, which is the main method. ωB97M(2) is a double hybrid. Its second-order term can fail badly for a partly filled d shell, above all in the first row.", "CCSD(T)": "On restricted Hartree–Fock orbitals, in x2c-TZVPPall, plus MP2's change on going to x2c-QZVPPall with added diffuse functions. Hf to Hg instead have cc-pwCVTZ-PP and cc-pwCVQZ-PP, with core potentials. The valence is correlated, with any shells just under it, and the rest is frozen. It isn't extrapolated to a complete basis.", "thermal_terms": "An ideal gas at 1 bar, of rigid rotors with PBE0-D3(BJ)'s unscaled harmonic vibrations. The entropy of modes under about 100 cm⁻¹ is damped by Grimme's formula. Only one conformer counts, so entropies and free energies of floppy molecules are rough. All the methods share these terms, and the spin–orbit shift.", "charges_and_bond_orders": "Intrinsic charges and spin populations come from the DFT code's own form of intrinsic atomic orbitals, and bond orders are Wiberg–Mayer indices in similar orbitals.", "spin_orbit_coupling": "Its shift is that of self-consistent two-component PBE0, in a triple-zeta basis with spin–orbit core potentials on heavy atoms. A light degenerate radical has its first-order lowering instead, and a free F, Cl or Br atom has its hydride's shift plus that lowering (an atom's from the DFT code's built-in PBE atom)."}, "check_against_measurements": "On 25 measured binding enthalpies of neutral ligands (mostly CO on transition metals, and amines and ethers on group 13), ωB97M-V is off by a mean of 13 kJ/mol (12%), and misses the marks that were set beforehand. Its changes between like molecules are 52% off, and 23 of the 27 clear ones have the right sign. The other methods' mean errors are PBE0-D3(BJ) 14% (a miss), r²SCAN-D4 17% (a miss), ωB97M(2) 27% (a miss), CCSD(T) 9.9% on 18. CCSD(T)'s leaves out 2 cases with a free Cu atom or opposed spins, withheld by a rule made after this check showed that such values can be far off.", "check_of_the_search": "Of 139 random reactions that were searched again, with 2.5 times the effort and other random starts, 0 of 263 species and 2 of 32 saddles came out over 4 kJ/mol lower. The largest fall in a barrier was 41 kJ/mol (13%). The reaction enthalpies moved by a mean of 0.1 kJ/mol (0.04%). That leaves out 1 whose repeat hadn't ended.", "products_less_reactants": {"enthalpy_at_298_K_kJ_per_mol": {"ωB97M-V": 219.6, "PBE0-D3(BJ)": 237.0, "r²SCAN-D4": 251.6, "ωB97M(2)": 234.9, "CCSD(T)": 231.5}, "agreement": "The 5 values agree on its sign. They span 32 kJ/mol, or 15% of ωB97M-V's.", "its_parts_kJ_per_mol": {"ωB97M-V electronic energy": 224.3, "spin–orbit shift": 3.4, "PBE0-D3(BJ) zero-point energy": -11.0, "heating to 298 K": 2.8}, "PBE0-D3(BJ)_entropy_at_298_K_J_per_mol_K": 148, "ωB97M-V_Gibbs_energy_at_1_bar_kJ_per_mol": {"298 K": 176, "500 K": 145, "700 K": 115}, "D3(BJ)_dispersion's_part_of_PBE0's_value_kJ_per_mol": 7.1}, "the_broken_bond_in_PBE0-D3(BJ)": {"ligand": "PH3", "distances_Å": {"Au–P": 2.207}, "bond_order": 0.63, "relaxed_force_constant_N_per_m": 236, "ligand's_intrinsic_charge_e": 0.26, "ligand's_Bader_charge_e": 0.4, "electronic_energy_to_part_the_unrelaxed_fragments_kJ_per_mol": 249, "their_relaxation_afterwards_kJ_per_mol": {"the rest": -1, "the ligand": -7}}, "ceilings_on_the_rate": {"method": "A rough ceiling, as no path was searched: the equilibrium constant, times the rate at which the two products would rejoin if every collision of hard spheres 5 Å across did so, and at most kT/h. A barrier to rejoining, a change of spin or the need to line up makes the real rate lower, perhaps by powers of ten. It's the forward rate alone, in the high-pressure limit, so a small molecule at a reactor's pressure can be far slower, and a surface far faster. The rates aren't checked against measurements, and an error of 10 kJ/mol changes one 8-fold at 300 °C. The methods share their entropies, whose error can be tenfold too, and isn't in the spread.", "200 °C": {"log10_of_the_rate_per_s": {"ωB97M-V": -6.6, "PBE0-D3(BJ)": -8.5, "r²SCAN-D4": -10.1, "ωB97M(2)": -8.3, "CCSD(T)": -7.9}, "spread_across_methods_in_powers_of_ten": 3.5, "in_ωB97M-V": {"set_by": "the products' parting", "ΔH_kJ_per_mol": 218, "log10_of_the_prefactor_of_exp(−ΔH/RT)_per_s": 17.5}}, "300 °C": {"log10_of_the_rate_per_s": {"ωB97M-V": -2.4, "PBE0-D3(BJ)": -4.0, "r²SCAN-D4": -5.3, "ωB97M(2)": -3.8, "CCSD(T)": -3.5}, "spread_across_methods_in_powers_of_ten": 2.9, "in_ωB97M-V": {"set_by": "the products' parting", "ΔH_kJ_per_mol": 218, "log10_of_the_prefactor_of_exp(−ΔH/RT)_per_s": 17.4}}, "400 °C": {"log10_of_the_rate_per_s": {"ωB97M-V": 0.5, "PBE0-D3(BJ)": -0.8, "r²SCAN-D4": -1.9, "ωB97M(2)": -0.6, "CCSD(T)": -0.4}, "spread_across_methods_in_powers_of_ten": 2.5, "in_ωB97M-V": {"set_by": "the products' parting", "ΔH_kJ_per_mol": 217, "log10_of_the_prefactor_of_exp(−ΔH/RT)_per_s": 17.4}}}, "species": [{"species": "AuCl(PH3)", "name": "chloro(phosphine)gold", "formula": "H3AuClP", "spin": "singlet", "starts_relaxed": {"by the learned potential": 40, "by DFT, until clearly higher": 3}, "in_PBE0-D3(BJ)": {"bonds_to_the_centre": [{"ligand": "Cl", "count": 1, "distances_Å": {"Au–Cl": 2.249}, "bond_order": 0.53, "relaxed_force_constant_N_per_m": 239, "ligand's_intrinsic_charge_e": -0.6}, {"ligand": "PH3", "count": 1, "distances_Å": {"Au–P": 2.207}, "bond_order": 0.63, "relaxed_force_constant_N_per_m": 236, "ligand's_intrinsic_charge_e": 0.26}], "angles_degrees": {"Cl–Au–P": [180]}, "centre's_charge_e": {"intrinsic": 0.34, "Bader": 0.12}, "dipole_moment_D": 7.23, "highest_filled_level_eV": -7.49, "orbital_gap_eV": 6.47, "zero_point_energy_kJ_per_mol": 76.0, "entropy_at_298_K_J_per_mol_K": 315, "strongest_harmonic_infrared_bands_[cm⁻¹,km/mol]": [[357, 46], [381, 1], [1019, 158], [1125, 11], [2476, 54]], "atoms_Å": "Au 0.000 0.000 0.000; Cl 0.957 -1.435 -1.443; P -0.938 1.413 1.412; H -2.343 1.453 1.483; H -0.644 1.286 2.782; H -0.679 2.786 1.250"}}, {"species": "AuCl", "name": "gold monochloride", "formula": "AuCl", "spin": "singlet", "spins_tried": ["singlet", "triplet"], "starts_relaxed": {"by the learned potential": 14, "by DFT, until clearly higher": 2}, "in_PBE0-D3(BJ)": {"bonds_to_the_centre": [{"ligand": "Cl", "count": 1, "distances_Å": {"Au–Cl": 2.212}, "bond_order": 0.87, "relaxed_force_constant_N_per_m": 243, "ligand's_intrinsic_charge_e": -0.42}], "centre's_charge_e": {"intrinsic": 0.42, "Bader": 0.36}, "dipole_moment_D": 3.75, "highest_filled_level_eV": -8.01, "orbital_gap_eV": 4.24, "zero_point_energy_kJ_per_mol": 2.2, "entropy_at_298_K_J_per_mol_K": 252, "strongest_harmonic_infrared_bands_[cm⁻¹,km/mol]": [[371, 10]], "atoms_Å": "Au 0.000 0.000 0.000; Cl 0.393 0.899 1.983"}}, {"species": "PH3", "name": "phosphine", "formula": "H3P", "smiles": "P", "spin": "singlet"}], "run_times": ["search over shapes, conformers and spins, with the learned potential OrbMol-v2, 3 runs (2 to 6 atoms): 8 to 36 s each on 4 vCPUs (AMD EPYC).", "PBE0-D3(BJ) relaxations and vibrations, in the DFT code, 3 runs (2 to 6 atoms): 8 to 312 s each on 4 vCPUs (AMD EPYC).", "single points in four functionals, with PBE0's charges and bond orders, in the DFT code, 3 runs (2 to 6 atoms): 8 to 73 s each on 4 vCPUs (AMD EPYC).", "PBE0 single points without and with spin–orbit coupling, in the DFT code, 3 runs (2 to 6 atoms): 3 to 11 s each on 4 vCPUs (AMD EPYC).", "CCSD(T) in a triple-zeta basis, and MP2 in a quadruple-zeta one, in the DFT code, 2 runs (2 to 6 atoms): 7 to 47 s each on 8 vCPUs (AMD EPYC).", "CCSD(T) in a triple-zeta basis, and MP2 in a quadruple-zeta one, in the DFT code (4 atoms): 4 s on 4 vCPUs (AMD EPYC).", "PBE0-D3(BJ) single points of the two unrelaxed fragments, in the DFT code (2 atoms): 17 s on 4 vCPUs (AMD EPYC)."]}